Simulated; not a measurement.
{"formula": "YCoGe", "space_group": "Pnma", "property": "surface energy and work function", "of": {"face": "(0 0 1)", "termination": "Y, with Ge at 1.43 Å beneath it as cut"}, "method": {"name": "r²SCAN on a slab", "program": "dft", "known_error": "In our r²SCAN tests on four faces of Fe and Ni, work functions were 0.25 to 1.0 eV too low, and Fe's mean surface energy matched measurement; other magnets' are untested."}, "notes": ["The slab was started in the crystal's magnetic order, and no other was tried at the face.", "The surface stress is rough: in our test on one face of a metal, it went from 0.8 to 1.9 N/m with the mesh and the thickness.", "The moments are sizes, for each element's outermost atoms, however deep those lie. Each is within a sphere whose radius is about 0.4 of its atom's shortest bond, so a change in that bond at the face changes the value by that alone.", "The cut isn't flat, but goes round some atoms.", "The cut breaks 20.3 Y–Co (3.00 to 3.44 Å), 20.3 Y–Ge (2.99 to 3.07 Å), 20.3 Y–Y (3.56 to 3.64 Å) and 6.8 Co–Ge (2.63 Å) bonds per nm², for the two new faces together.", "The slab is bare and stoichiometric. A learned potential (PET-OMat) chose its cut and starting positions, from which r²SCAN relaxed it. A reconstruction may have been missed, and no other thickness was tried.", "The remaining notes are on the crystal's structure and ground state.", "A real form can lie above another if it is made at high pressure or temperature. DFT can also misrank two forms, as r²SCAN puts rutile above anatase, and hcp Co above bcc.", "r²SCAN puts the magnetic metals Cr, Fe and Co too low in energy beside many of their compounds, so one that has been made can seem unstable, most of all where that element is among its competing phases.", "A non-collinear magnetic order, of which none was calculated, may be lower.", "r²SCAN can give a metal moments that are too large, or that the real one lacks, and can choose the wrong order."], "caution": "The crystal's structure or ground state is in some doubt; see the notes after the results.", "structure": {"cell": {"a": 6.978, "b": 4.244, "c": 7.235}, "sites": [["Y", "4c", 0.0136, 0.25, 0.2017], ["Co", "4c", 0.3448, 0.25, 0.9374], ["Ge", "4c", 0.2041, 0.25, 0.6003]], "relaxed_in": "r²SCAN", "starting_structure": "a calculated one from the Materials Project", "slab": {"atoms": 48, "thickness_A": 14.5, "surface_cell": {"a": 6.98, "b": 8.49, "gamma": 90.4}}}, "values": {"surface_energy_J_per_m2": 1.71, "work_function_eV": 2.16, "tensile_surface_stress_averaged_over_directions_N_per_m": 0.4, "outer_atoms_move_out_from_slab_middle_A": {"Y": -0.42}, "moment_within_spheres_of_topmost_atoms_μB": {"Co": 0.99}, "their_moment_within_spheres_in_the_crystal_μB": {"Co": 1.35}}, "ground_state": {"method": "r²SCAN", "program": "dft", "energy_above_hull_meV_per_atom": 26, "magnetic_order": "antiferromagnetic"}, "notes_on_the_results": {"notes": ["Another cut of this face gives 1.64 J/m².", "The remaining notes are on the crystal's structure and ground state.", "Another structure of this formula, one built by analogy with a form of CeCoGe, in space group P4/nmm, lies 19 meV per atom below the crystal.", "In its magnetic order, a distortion strains the crystal by up to 0.4% and shifts atoms by up to 0.02 Å, which is averaged out in the structure that is given."]}, "run_times": {"this_property": ["The learned potential PET-OMat, first guess at the structure, which DFT may not use (24 atoms): 9 s on 4 vCPUs (Intel Xeon).", "The learned potential PET-OMat, screening and relaxations of candidate slabs, 4 runs: from 11 s (at most 100 atoms) to 3.2 min (at most 96 atoms, 11 faces) on 16 vCPUs, summing to 6.0 min.", "r²SCAN relaxation in a fixed cell (72 atoms, 20 k-points, spin-polarised, cell with vacuum, 6 steps): 9 s on one H100 GPU.", "r²SCAN single point, 2 runs (spin-polarised): 4.5 min (72 atoms, 42 k-points, cell with vacuum) and 6.6 min (24 atoms, 546 k-points) on 16 vCPUs.", "r²SCAN relaxation in a fixed cell, 4 runs (48 atoms, spin-polarised, cell with vacuum): from 4.2 min (30 k-points, 6 steps) to 4.7 min (25 k-points, 6 steps) on 16 vCPUs (Intel Xeon), summing to 18 min.", "r²SCAN single point, 6 runs (spin-polarised): from 2.3 min (24 atoms, 504 k-points) to 15 min (48 atoms, 56 k-points, cell with vacuum) on 16 vCPUs, summing to 39 min.", "Together these used 20 vCPU-hours and 9 s of an H100.", "These runs were for 5 cuts of its faces together."]}}